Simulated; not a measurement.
{"formula": "Sr3FeTa2O9", "space_group": "C2/m", "property": "Bader charges", "method": {"name": "r²SCAN+U (U = 2.5 eV on Fe), with Bader's analysis of the density", "program": "our DFT code", "known_error": "In our tests on over 100 crystals, our DFT code's and VASP's mean charges of an element differed by 0.01 e in the median, and by about 0.3 e at most, in perchlorates, where our DFT code's match a calculation with all the electrons."}, "notes": ["A Bader charge is not an oxidation state: in a salt it's usually smaller, and in an alloy it also counts how the atoms share the space.", "Our own script averages the atoms' charges, and gives any maximum of the density on a bond between two like atoms of a non-metal or metalloid to those atoms.", "The values leave out spin–orbit coupling.", "The remaining notes are on the crystal's structure and ground state.", "In our tests on oxides, the gap in r²SCAN with a U missed measured ones by 0.5 eV on average, and was about as often too wide as too narrow.", "r²SCAN+U can choose the wrong magnetic order, or give one to a crystal that really has none.", "With a U, an order of the d orbitals can distort a crystal far more than it really does."], "caution": "The crystal's structure or ground state is in some doubt; see the notes after the results.", "structure": {"cell": {"a": 9.892, "b": 5.64, "c": 7.03, "beta": 90.3}, "sites": [["Sr", "2a", 0, 0, 0], ["Sr", "4i", 0.3353, 0, 0.6606], ["Fe", "2c", 0, 0, 0.5], ["Ta", "4i", 0.3347, 0, 0.1755], ["O", "2b", 0, 0.5, 0], ["O", "4e", 0.25, 0.25, 0], ["O", "4i", 0.1771, 0, 0.3313], ["O", "8j", 0.0804, 0.2533, 0.68]], "relaxed_in": "r²SCAN+U (U = 2.5 eV on Fe)", "starting_structure": "a calculated one from the Alexandria database"}, "values": {"mean_charges_e": {"Sr": 1.65, "Fe": 1.52, "Ta": 2.96, "O": -1.38}, "mean_basin_volumes_Å3": {"Sr": 16.5, "Fe": 8.7, "Ta": 8.8, "O": 13.4}}, "ground_state": {"method": "r²SCAN+U", "program": "our DFT code", "energy_above_hull_meV_per_atom": 5, "magnetic_order": "antiferromagnetic"}, "notes_on_the_results": {"notes": ["The remaining notes are on the crystal's structure and ground state.", "The crystal's relaxation began in space group P-3m1 with 15 atoms in the primitive cell, and didn't keep that symmetry.", "The lowest calculated mixture of competing phases rests on the fitted energy of Fe, with which that metal's compounds are usually off by 0.1 eV for each of its atoms, and seldom by over 0.3. Alloys and other metal-rich compounds of Fe are left out in r²SCAN+U, and one of them might lower the mixture."]}, "run_times": {"this_property": ["Our DFT code, r²SCAN+U single point with Bader charges (30 atoms, 120 k-points, spin-polarised): 89 s on 16 vCPUs (AMD EPYC)."]}}